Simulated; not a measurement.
{"formula": "La3Au2Ga4", "space_group": "C2/m", "property": "orbital make-up of the electronic states", "method": {"name": "r²SCAN, with Löwdin's projections of the states", "program": "our DFT code", "known_error": "In our tests on 61 crystals, our DFT code and VASP agreed within 0.05 eV on a centre and 1 point on a share nine times in ten, but another choice of orbitals often changes a share by 10 to 60% of itself, and typically moves a centre by 0.1 eV, or by 0.3 for an early metal's d and 0.7 for a metal's p."}, "notes": ["Our DFT code projects the states on free atoms' orbitals, made orthogonal by Löwdin's method, and our own script averages over energy, so counts and shares are approximate.", "A shell's centre is the mean energy of the middle 80% of its filled states, over all its element's atoms, and its marks are the means around their 10% and 90% points. Its count includes its share of the bonds, so a formally empty shell has one too.", "Energies are from the Fermi level, and states are counted down to −12 eV, or −17 for La 5d, Ga 4s and Ga 4p. A shell may have gaps between its marks, so its centre is a mean and needn't be a level. Weight in a distant band can pull a mark far out, and the centre too.", "Densities of states are of both spins, and are converged to about 5%, except beside narrow peaks and in dips. Those at the Fermi level are averaged over about 0.1 eV, so beside a steep edge they take in its tail.", "The rest of the states lies in shells that aren't named, such as most elements' outer s, or in no orbital, as between the atoms. Most metals' empty p shells aren't projected on, so their neighbours' counts and shares take in part of that weight.", "The d shell of La is wide enough to take in part of the neighbours' states, so its weight in the filled states and at the Fermi level can be too high.", "The f shell of La is empty in the free atom, so its count is mixed in from other states, and its weight in the filled states and at the Fermi level depends much on the projection.", "These states are calculated without spin–orbit coupling, which would split Au 5d."], "structure": {"cell": {"a": 11.247, "b": 4.588, "c": 8.732, "beta": 109.98}, "sites": [["La", "2a", 0, 0, 0], ["La", "4i", 0.3266, 0, 0.3449], ["Au", "4i", 0.3978, 0, 0.7277], ["Ga", "4i", 0.0255, 0, 0.3637], ["Ga", "4i", 0.2575, 0, 0.9223]], "relaxed_in": "r²SCAN", "starting_structure": "a calculated one from the Alexandria database"}, "values": {"filled_shells": {"La 5d": {"electrons_per_atom": 2.1, "centre_eV": -2.64, "lower_mark_eV": -6.7, "upper_mark_eV": -0.4}, "La 4f": {"electrons_per_atom": 0.2, "centre_eV": -1.88, "lower_mark_eV": -5.3, "upper_mark_eV": -0.3}, "Au 5d": {"electrons_per_atom": 9.5, "centre_eV": -5.13, "lower_mark_eV": -5.9, "upper_mark_eV": -4.4}, "Ga 4s": {"electrons_per_atom": 1.1, "centre_eV": -6.49, "lower_mark_eV": -8.2, "upper_mark_eV": -2.7}, "Ga 4p": {"electrons_per_atom": 2.2, "centre_eV": -2.41, "lower_mark_eV": -6.1, "upper_mark_eV": -0.7}}, "states_at_the_fermi_level_per_eV_per_atom": 0.5, "mean_states_per_eV_per_atom_in_ranges_from_the_fermi_level": {"−1.5 to 0 eV": 0.54, "−0.3 to 0 eV": 0.4, "0 to 0.3 eV": 0.57, "0 to 1.5 eV": 0.61}, "shares_at_the_fermi_level_percent": {"La 5d": 54, "Ga 4p": 24, "La 4f": 5, "Au 5d": 3, "Ga 4s": 2, "the rest": 12}, "states_at_the_fermi_level_per_eV_per_atom_of_its_element": {"La 5d": 0.81, "La 4f": 0.074, "Au 5d": 0.057, "Ga 4s": 0.026, "Ga 4p": 0.27}}, "ground_state": {"method": "r²SCAN", "program": "our DFT code", "energy_above_hull_meV_per_atom": 39, "magnetic_order": "none"}, "notes_on_the_results": {"notes": ["Within 1.5 eV of the Fermi level the density of states, per eV and atom and averaged over about 0.1 eV, is highest (0.98) at −1.00 eV. It stays above half of that from −1.98 to −0.73 eV, which reaches beyond those 1.5 eV. Within 1.5 eV of the Fermi level it is lowest (0.23) at −0.40 eV."]}, "run_times": {"this_property": ["Our DFT code, r²SCAN single point with density of states (9 atoms, 405 k-points, 2,048-point k-mesh for the density of states): 35 s on 16 vCPUs (AMD EPYC)."]}}